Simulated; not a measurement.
{"subject": "Segregation of Cu in place of Al to the metastable form of the coincidence interface of Al-terminated θ-CuAl2(001) with N-terminated WC-type TaN(0001)", "series": ["Guests in place of Al at the metastable form of the coincidence interface of Al-terminated θ-CuAl2(001) with N-terminated WC-type TaN(0001), in which the guest changes", "Cu in place of Al at the interfaces of CuAl2 (θ phase), in which the other material or the faces that meet changes"], "method": "Plane-wave PAW r²SCAN, at a cutoff of 510 eV, with no spin–orbit coupling, zero-point energy or entropy. The periodic cell has 210 sites and one guest for every 1.08 nm² of the interface, 8.5 Å from its images. Its size is fixed, and its second interface, whose atoms are held, is 13.9 Å away across the CuAl2. The learned potential PET-MAD proposed forms at the interface from 86 starts. r²SCAN relaxed 7 of those forms, mostly the likeliest to be lowest. The perfect crystal, in a cell of 96 sites, was searched likewise. A guest beside a vacancy wasn't tried, and a large one may lie lower there. Nor was it tried on the sites of the TaN or inside that, where it may lie lower. Relaxations ran to 0.015 eV/Å, looser than the program's default, on 4 k-points with a Gaussian smearing of 0.25 eV. Each energy is a single point on 24 k-points, at a smearing of 0.15 eV, with a search for lower electronic states, extrapolated to no smearing. In those the program solves a few k-points and interpolates to the rest, which isn't its default, and the search's trials take a coarser mesh. The other cells' meshes are about as dense. The other methods are such single points on r²SCAN's lowest structures, scaled to their own volume of CuAl2: PBEsol (480 eV, lengths × 1.0011) and RPBE (480 eV, lengths × 1.0199). Neighbours are an element's atoms up to 1.25 times as far as its nearest. A Bader charge is left out where the program warned that the basins are ill-defined. A segregation energy is a form's energy less that of the guest's lowest form in the perfect crystal, so a negative one means that the interface binds it. Whether the guest would dissolve or precipitate isn't tested.", "known_errors": "In our tests on 6 cases at interfaces, twice the area moved the lowest segregation energy by 0.04 eV on average (8% of the mean size, and at most 0.11 eV), and the change in the work of separation by 0.07 eV on average (8% of the mean size, and at most 0.18 eV). Harder searches on other potentials found a form over 0.05 eV lower, in the bulk or at the interface, in none of 20 random cases, and on the faces in 4 of 20. None of those tests had a compound wire or SiO2. ", "lab_check": "Too few measurements could be compared to pass or fail our segregation energies at interfaces. Against the only one, a loosely measured enthalpy at Al's interface with Al₂O₃, r²SCAN bound the guest too weakly, by 57% of the measured size.", "clean_interface": {"method": "r²SCAN", "surface_cells_of_wire_and_partner": [3, 15], "angle_between_their_shortest_lattice_vectors_deg": 15.0, "wire_strain_percent": 0, "partner_principal_strains_percent": [0.1, -3.7], "wire_thickness_A": 13.9, "partner_thickness_A": 9.8, "wire_atoms_in_a_full_layer": 18, "wire_atoms_added_at_the_interface": 15, "wires_outer_layers": [{"atoms": 14, "spacing_from_the_partners_first_layer_A": 1.09}], "pairs_across_the_interface": {"Al-N": {"shortest_A": 1.87, "within_2.3_A": {"pairs_per_nm2": 38.9, "mean_A": 1.99}}, "Al-Ta": {"shortest_A": 2.94, "within_3.49_A": {"pairs_per_nm2": 38.9, "mean_A": 3.05}}, "Cu-N": {"shortest_A": 3.08}, "Cu-Ta": {"shortest_A": 4.49}}, "work_of_separation_J_m2": 5.51, "parted_face": "The faces keep the interface's own arrangement or number of atoms, so they aren't both perfect.", "work_of_adhesion_against_a_perfect_face_J_m2": 4.86, "work_of_parting_one_layer_within_the_wire_J_m2": 2.47, "found_by": "learned potentials' searches over translations and the number of the wire's formula units, with the lowest forms relaxed in r²SCAN. The orientation and termination were chosen, and the interface was kept sharp.", "antisites": "The clean interface already has Cu on or near sites of the crystal's Al (2.6 to 3.1 Å from the plane) and Al on a site of the crystal's Cu (3.6 Å from the plane). Sites here are named by their atoms in the clean cell. So a guest or vacancy in such an atom's place is really on the other sublattice, and its binding includes that antisite's removal, while the other element in its place restores the crystal's order."}, "doubts": ["Some of these results are doubtful; see the notes after them."], "in_the_perfect_crystal": [{"form": "in place of Al", "r²SCAN": {"site_without_the_guest": {"neighbours": "4 Cu at a mean 2.56 Å and 11 Al at a mean 3.04 Å", "Voronoi_volume_A3": 15.6}, "guest_to_neighbours_A": {"Cu": [2.57, 2.57, 2.57, 2.57], "Al": [2.62, 2.72, 2.73, 3.05, 3.06, 3.06, 3.06, 3.12, 3.12, 3.21, 3.21]}, "guest_Voronoi_volume_A3": 15.1, "largest_move_of_the_host_A": 0.12, "guest_Bader_charge_e": -0.35}}], "at_the_interface": [{"form": "in place of Al, 2.7 Å from the plane", "such_places_per_nm2": 0.93, "r²SCAN": {"site_without_the_guest": {"neighbours": "3 Cu at a mean 2.60 Å and 8 Al at a mean 2.79 Å", "Voronoi_volume_A3": 14.9}, "guest_to_neighbours_A": {"Al": [2.51, 2.53, 2.58, 2.58, 2.6, 2.67, 2.67], "Cu": [2.58, 2.65, 2.67]}, "guest_Voronoi_volume_A3": 13.6, "largest_move_of_the_host_A": 0.25, "guest_Bader_charge_e": -1.62, "segregation_energy_eV": -0.82}}, {"form": "in place of Al, 2.9 Å from the plane", "such_places_per_nm2": 0.93, "r²SCAN": {"site_without_the_guest": {"neighbours": "4 Cu at a mean 2.76 Å and 8 Al at a mean 2.82 Å", "Voronoi_volume_A3": 15.4}, "guest_to_neighbours_A": {"Cu": [2.43, 2.9, 2.98], "Al": [2.58, 2.61, 2.62, 2.69, 2.7, 2.77, 2.79, 2.93]}, "guest_Voronoi_volume_A3": 14.6, "largest_move_of_the_host_A": 0.14, "guest_Bader_charge_e": -0.98, "segregation_energy_eV": -0.71}}, {"form": "in place of Al, 2.8 Å from the plane", "such_places_per_nm2": 0.93, "r²SCAN": {"site_without_the_guest": {"neighbours": "2 Cu at a mean 2.54 Å and 10 Al at a mean 2.86 Å", "Voronoi_volume_A3": 15.4}, "guest_to_neighbours_A": {"Cu": [2.45, 2.74], "Al": [2.51, 2.65, 2.68, 2.76, 2.78, 2.84, 2.89, 2.89, 3.0, 3.05]}, "guest_Voronoi_volume_A3": 14.7, "largest_move_of_the_host_A": 0.1, "segregation_energy_eV": -0.59}}, {"form": "in place of Al, 2.7 Å from the plane", "such_places_per_nm2": 0.93, "r²SCAN": {"site_without_the_guest": {"neighbours": "5 Cu at a mean 2.51 Å, 6 Al at a mean 2.85 Å and 3 N at a mean 3.81 Å", "Voronoi_volume_A3": 14.1}, "guest_to_neighbours_A": {"Al": [2.36, 2.56, 2.72, 2.73], "Cu": [2.47, 2.49, 2.51, 2.54, 2.61], "N": [3.2, 3.83, 3.97]}, "guest_Voronoi_volume_A3": 13.4, "largest_move_of_the_host_A": 0.2, "guest_Bader_charge_e": -0.91, "segregation_energy_eV": -0.52}}, {"form": "in place of Al, 2.9 Å from the plane", "such_places_per_nm2": 0.93, "r²SCAN": {"site_without_the_guest": {"neighbours": "3 Cu at a mean 2.63 Å and 9 Al at a mean 2.90 Å", "Voronoi_volume_A3": 16.0}, "guest_to_neighbours_A": {"Al": [2.57, 2.62, 2.68, 2.69, 2.72, 2.75, 2.83], "Cu": [2.62, 2.67, 2.73], "N": [3.48, 3.57, 3.59]}, "guest_Voronoi_volume_A3": 15.1, "largest_move_of_the_host_A": 0.19, "segregation_energy_eV": -0.48}}, {"form": "in place of Al, 2.8 Å from the plane (the roomiest site)", "such_places_per_nm2": 0.93, "r²SCAN": {"site_without_the_guest": {"neighbours": "2 Cu at a mean 2.62 Å and 10 Al at a mean 2.91 Å", "Voronoi_volume_A3": 16.5}, "guest_to_neighbours_A": {"Al": [2.58, 2.67, 2.68, 2.72, 2.77, 2.79, 2.81, 2.84], "Cu": [2.62, 2.77], "N": [3.5, 3.56, 3.59]}, "guest_Voronoi_volume_A3": 15.7, "largest_move_of_the_host_A": 0.16, "segregation_energy_eV": -0.48}}, {"form": "in place of Al, 0.5 Å from the plane (the tightest site)", "such_places_per_nm2": 0.93, "r²SCAN": {"site_without_the_guest": {"neighbours": "3 N at a mean 1.98 Å, 2 Cu at a mean 2.50 Å and 7 Al at a mean 2.84 Å", "Voronoi_volume_A3": 10.7}, "guest_to_neighbours_A": {"N": [2.12, 2.16, 2.28], "Cu": [2.41, 2.44], "Al": [2.46, 2.79, 2.81, 2.85, 2.85, 2.86, 2.88]}, "guest_Voronoi_volume_A3": 11.5, "largest_move_of_the_host_A": 0.13, "segregation_energy_eV": 0.95}}], "lowest_form": {"segregation_energy_eV": {"r²SCAN": -0.82, "PBEsol": -0.82, "RPBE": -0.7}, "agreement": "The methods agree on the sign. In r²SCAN, PBEsol and RPBE the interface binds the guest. They span 0.12 eV, or 15% of the largest."}, "cohesion": {"method": "The cell is parted between its two materials by 13 Å of vacuum, with a dipole correction, and relaxed. The change in the work of separation is the guest's energy on the faces less that in its lowest form at the interface (Rice and Wang's measure), so a positive one strengthens it and a negative one embrittles it. This is ideal brittle parting, with no plasticity, and it matters only as far as the guest gathers there. r²SCAN relaxed 5 of the potential's forms on the faces. The two materials stay joined at the cell's second interface.", "lab_check": "This sort missed its lab check, of the sign of a guest's effect on adhesion. With the guest in the lowest form that counted on either face, r²SCAN (in some cases r²SCAN+rVV10) had the right sign in 12 of 13 cases where it lowers a measured adhesion, and in 6 of 11 where it raises one (3 of 11 before we found values on oxides' faces unsound, and stopped counting them). With the guest kept on the wire's face those were 9 of 13 and 9 of 11. Most of the measurements are loose, and a bare face can be far more reactive than a real one.", "doubts": ["Some of these results are doubtful; see the notes after them."], "with_the_guest_on_the_face_of_the_wire": {"form": "in place of Al, 3.4 Å beneath the outermost plane of the face of CuAl2", "r²SCAN": {"site_without_the_guest": {"neighbours": "4 Cu at a mean 2.58 Å and 9 Al at a mean 2.91 Å", "Voronoi_volume_A3": 15.0}, "guest_to_neighbours_A": {"Cu": [2.5, 2.55, 2.67, 2.69], "Al": [2.57, 2.63, 2.7, 2.7, 2.75, 2.78, 2.81, 3.15, 3.21]}, "guest_Voronoi_volume_A3": 13.9, "largest_move_of_the_host_A": 0.25, "change_in_work_function_eV": 0.01, "segregation_energy_eV": -0.7}, "change_in_work_of_separation_eV_per_guest": {"r²SCAN": 0.12, "PBEsol": 0.15, "RPBE": 0.07}, "at_this_coverage": {"r²SCAN": {"J_m2": 0.02, "percent_of_the_clean_work": 0.3}}, "agreement": "The methods agree on the sign. In r²SCAN, PBEsol and RPBE it raises the work of this parting, which may not be the easiest. They span 0.08 eV, or 53% of the largest."}, "with_the_guest_on_the_face_of_the_other_material": "No form there counted, so there's no value, though that parting may be the easier one.", "notes_on_the_results": {"doubts": ["Relaxed again without the guest, the host of the form on the CuAl2 ends in another form, 1.06 eV below the clean parted cell in r²SCAN. The guest's energies there count from that host. If it takes that form only once the guest has gone, they're too high by as much.", "A form on the faces that relaxed about 0.1 eV lower isn't counted, since in it the host slid or rebuilt.", "The host's moves on the faces count from a stored cell, which moves by up to 1.5 Å with no guest.", "The clean CuAl2 parts more easily within itself, so this isn't where the joint would break, and its own atoms may also gain by staying on the other face.", "So its faces are metastable, and the value of a guest that disturbs them is unsure by up to about 1.8 eV."]}}, "structure": {"about": "The lowest form at the interface, relaxed in r²SCAN, in Å, from the guest outwards. The interface is normal to z.", "cell": [[6.001, 6.001, 0.0], [-12.001, 6.001, 0.0], [1.547, -1.258, 23.651]], "atoms": "Cu 0.00 0.00 0.00; Al 0.46 -0.54 -2.41; Al 0.77 -2.40 -0.26; Al -0.39 -1.58 2.00; Al 1.63 0.41 1.96; Cu -0.59 2.51 0.05; Al -1.15 1.18 2.01; Cu -2.56 0.67 0.03; Al -1.96 -1.78 -0.35; Al 1.81 1.92 -0.39; Cu 2.61 -0.56 -0.12; Al -0.46 2.32 -2.42; N -1.55 -0.42 3.08; N 0.47 1.58 3.08; N 1.25 -1.21 3.06; Al -2.50 0.39 -2.47; Al -3.25 -0.74 1.96; Al 0.78 3.27 1.97; Al 2.43 -2.37 1.96; Cu 1.53 1.48 -3.61; Al 2.44 -2.45 -2.51; Cu -1.51 -1.54 -3.70; Al 3.46 0.50 -2.49; Al -0.57 -3.48 -2.58; N -0.76 -3.21 3.03; N 3.25 0.81 3.02; Ta 0.05 -0.01 4.53; N -2.34 2.38 3.11; Cu -3.24 3.28 0.05; Al 3.60 2.45 1.93; Al -1.34 4.46 -1.01; Al -3.91 1.91 1.98; Al -0.56 0.56 -4.72; Cu -4.57 -1.40 -0.35; Al -1.87 3.95 1.98; Al 0.44 -4.41 1.90; Cu -4.46 1.42 -1.25; Al 4.46 -0.39 1.89; Al 4.66 1.35 -0.32; Cu 1.38 -4.49 -1.31; Cu 4.53 -1.48 -1.29; Al 3.48 -3.53 -0.20; Al -3.54 -2.46 -2.56; N -3.57 -2.39 3.03; Ta -1.96 -2.00 4.52; N -4.30 0.42 3.12; Al 2.38 -0.65 -4.72; Ta 2.04 2.01 4.52; N -0.37 4.34 3.11; Ta -2.75 0.80 4.55; Ta 0.84 -2.80 4.51; Ta -0.75 2.79 4.55; Ta 2.85 -0.79 4.51; N 2.02 -4.01 3.02; N 4.06 -1.97 3.01; Al -3.58 3.47 -2.45; Al 0.41 -2.59 -5.03; Al -2.46 2.41 -4.71; Cu -1.49 4.42 -3.58; Al 0.55 3.48 -4.84; Al -5.42 -0.52 -2.57; Cu -4.51 1.47 -3.73; Cu 4.51 -1.52 -3.72; Cu 1.46 -4.51 -3.75; Al -3.53 -0.56 -4.90; N -1.56 -0.40 5.97; N 1.25 -1.20 5.95; N 0.45 1.60 5.97; Cu 6.38 -0.33 0.03; Cu 1.55 1.56 -6.09; Al 3.31 -5.19 2.06; Al 5.24 -3.27 2.08; Al 3.56 2.48 -4.87; Al -5.71 3.21 -0.18; Cu -1.55 -1.38 -6.25; Ta -4.77 -1.18 4.49; Ta 4.84 1.20 4.51; N -5.13 3.19 3.08; N 6.05 0.00 3.06; N -3.13 5.18 3.07; Cu -6.72 0.76 -0.57; Ta -3.55 3.59 4.55; N -0.76 -3.20 5.95; N 3.25 0.81 5.95; Ta 3.63 -3.59 4.53; N -2.36 2.41 5.99; Al 0.76 -0.57 -6.87; Al 3.58 -3.65 -4.78; Al 6.51 -0.52 -2.51; Ta -5.55 1.58 4.51; N -3.57 -2.39 5.96; Al 5.50 0.49 -4.88; N -4.36 0.40 5.97; Ta 5.65 -1.59 4.52; Ta 0.05 0.00 7.41; N -0.36 4.41 5.97; Al -6.56 2.40 -2.58; N 2.04 -4.00 5.96; N 4.05 -1.99 5.96; Al -2.20 0.97 -7.15; Cu -1.50 4.28 -6.12; Al 7.39 -1.31 1.94; Cu -4.47 1.54 -6.14; Cu 4.57 -1.61 -6.09; Al 3.67 0.57 -6.86; Al 2.49 -2.58 -6.97; Cu 1.56 -4.70 -6.16; Ta -1.96 -2.00 7.41; Ta 0.84 -2.80 7.40; Ta 2.05 2.00 7.42; N -7.21 1.25 3.14; Ta -2.76 0.80 7.44; Ta 2.85 -0.80 7.42; Ta -0.75 2.81 7.44; Al -3.52 5.36 -4.79; Al -5.44 3.50 -4.87; Al -6.57 0.47 -4.78; Al -0.05 2.60 -7.90; N 6.05 0.00 5.95; Al -3.41 -2.62 -7.52; Al -0.71 -2.49 -8.26; Ta -7.54 -0.40 4.50; Al -5.44 -0.57 -6.95; Al -3.64 3.64 -7.22; Cu 8.88 -0.10 -0.08; Cu 1.99 1.07 -8.59; Ta 7.64 0.40 4.52; Ta -4.76 -1.20 7.43; Cu -0.37 0.18 -8.91; Al -8.55 0.51 -2.50; Ta 4.85 1.20 7.41; N -1.56 -0.40 8.84; N 1.24 -1.19 8.82; Ta -3.55 3.60 7.45; N 0.45 1.61 8.85; Ta 3.65 -3.60 7.42; N 4.84 -4.79 5.96; N -0.77 -3.20 8.83; Ta -5.56 1.60 7.44; Cu -2.62 -0.72 -9.04; Ta 5.65 -1.60 7.42; N 3.25 0.81 8.85; N -2.36 2.41 8.88; Al 1.76 -1.40 -9.23; N 6.84 -2.80 5.97; Cu 1.13 -4.15 -8.57; Cu 4.26 -1.34 -8.54; Cu -4.32 1.37 -8.61; N -3.56 -2.40 8.85; Cu -1.77 4.38 -8.67; N -4.37 0.41 8.88; N 2.04 -4.00 8.84; N 4.03 -1.98 8.84; N -0.36 4.41 8.87; Al 6.38 -0.38 -7.62; Cu 4.64 1.21 -8.97; Al -6.26 2.72 -7.57; Ta 0.03 0.01 10.27; Cu -5.00 -1.37 -9.08; Al 3.55 -3.76 -9.16; Ta -7.56 -0.40 7.44; Ta 0.83 -2.79 10.25; Ta 7.65 0.40 7.42; Ta -1.94 -1.99 10.31; N 8.85 -0.80 5.97; N 6.05 0.00 8.84; Ta 2.06 1.98 10.34; Ta -2.75 0.82 10.35; Ta -0.76 2.78 10.35; Ta 2.81 -0.78 10.36; Al -8.27 0.49 -7.02; Al -0.72 -1.51 -10.84; Al -1.50 1.24 -10.80; Cu -6.70 0.54 -8.94; N 4.84 -4.79 8.88; Al -3.70 3.33 -10.11; Al 2.83 0.82 -10.94; Ta -4.76 -1.19 10.34; Ta 4.88 1.19 10.31; Ta 3.62 -3.55 10.31; Ta -3.53 3.59 10.39; Cu 3.67 -1.95 -10.79; N 6.85 -2.81 8.88; Al 1.58 -3.73 -10.96; N 1.15 -1.20 11.66; Al -0.75 4.39 -10.92; Al -3.80 -2.33 -10.92; N -1.53 -0.39 11.70; N 0.45 1.56 11.74; Ta 5.65 -1.62 10.30; Al -4.64 0.55 -10.91; Ta -5.55 1.59 10.41; N -0.74 -3.20 11.68; N -2.34 2.42 11.69; Cu -6.19 2.58 -10.16; N 3.32 0.84 11.74; Al 5.66 0.00 -10.88; Al -3.06 5.93 -10.50; N 4.03 -1.93 11.64; N -4.30 0.37 11.69; N 1.97 -3.93 11.68; N -0.33 4.36 11.72; N -3.54 -2.40 11.75; N 8.85 -0.79 8.87; Ta -7.55 -0.39 10.36; Ta 7.61 0.42 10.34; N 6.03 -0.07 11.72; N 4.73 -4.77 11.66; N 6.86 -2.75 11.70; N 7.32 0.49 -11.74"}, "notes_on_the_results": {"doubts": ["The clean interface is only metastable. "]}, "run_times": ["relaxations with the learned potential PET-MAD, which propose the guest's sites, 3 runs (96 to 210 atoms): 46 to 1,461 s each on 16 vCPUs (AMD EPYC, Intel Xeon).", "r²SCAN relaxation, 2 runs (96 atoms): 72 to 94 s each on 8 vCPUs (AMD EPYC).", "r²SCAN single point, with a search for lower electronic states, in the DFT code, 2 runs (96 atoms): 284 to 359 s each on 8 vCPUs (AMD EPYC).", "PBEsol stresses of the perfect crystal, for its lattice, in the DFT code (6 atoms): 51 s on 16 vCPUs (AMD EPYC).", "PBEsol single point, with a search for lower electronic states, in the DFT code, 2 runs (96 atoms): 128 to 186 s each on 8 vCPUs (AMD EPYC, Intel Xeon).", "RPBE stresses of the perfect crystal, for its lattice, in the DFT code (6 atoms): 49 s on 16 vCPUs (AMD EPYC).", "RPBE single point, with a search for lower electronic states, in the DFT code, 2 runs (96 atoms): 137 to 235 s each on 8 vCPUs (AMD EPYC).", "r²SCAN relaxation, 17 runs (210 atoms): 241 to 6,143 s each on 16 vCPUs (AMD EPYC, Intel Xeon).", "r²SCAN single point, with a search for lower electronic states, in the DFT code, 8 runs (210 atoms): 1,272 to 1,961 s each on 16 vCPUs (AMD EPYC, Intel Xeon).", "PBEsol single point, with a search for lower electronic states, in the DFT code, 3 runs (210 atoms): 30 to 62 s each on one H200.", "RPBE single point, with a search for lower electronic states, in the DFT code, 3 runs (210 atoms): 30 to 64 s each on one H200.", "r²SCAN relaxation (210 atoms): 38 s on one H200.", "r²SCAN single point, with a search for lower electronic states, in the DFT code (210 atoms): 153 s on one H200.", "r²SCAN relaxation, 2 runs (210 atoms): 34 to 50 s each on one H100.", "r²SCAN single point, with a search for lower electronic states, in the DFT code, 4 runs (210 atoms): 1,611 to 6,163 s each on 32 vCPUs (AMD EPYC, Intel Xeon).", "PBEsol single point, with a search for lower electronic states, in the DFT code, 2 runs (210 atoms): 1,523 to 1,807 s each on 32 vCPUs (Intel Xeon).", "RPBE single point, with a search for lower electronic states, in the DFT code, 2 runs (210 atoms): 828 to 868 s each on 32 vCPUs (AMD EPYC, Intel Xeon)."]}